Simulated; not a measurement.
{"formula": "C18H10Cl2N2O2", "space_group": "P-1", "property": "relaxed structure and formation energy", "method": {"name": "r²SCAN+rVV10", "program": "dft", "known_error": "On molecular and organic crystals with hydrogen in our tests, none with a Hubbard U, it put 14 formation energies 0.1 eV per atom below their measured enthalpies, and made volumes 5% too small, on average. Its competing phases and elements may have used any of our builds. Put on one zero, their energies agreed within 0.13 meV per atom in nine of ten, but about one magnetic run in fifty ended in another state."}, "notes": ["A learned potential took the relaxation's first steps, and DFT finished it. No distortion of lower symmetry was looked for, except any that an order of spins or orbitals brings, so the crystal may be unstable against one.", "The hull is built from a list of measured and predicted phases of these elements, in the same method. Most of those were relaxed by a learned potential and then loosely by DFT, which in a few left the potential's cell as it was.", "The formation energy leaves out zero-point energy, which matters with so much hydrogen, and in our tests those of compounds rich in N–H bonds lay 0.06 to 0.19 eV per atom below their measured enthalpies.", "The cohesive energy is relative to free atoms, and not to free molecules.", "An organic compound can lie far above the hull and still keep, since its bonds change only over high barriers.", "The groups are judged by their atoms' distances, and leave out bonds to metals.", "A label such as C1 counts that element's sites, in the structure's order.", "The formation energy is relative to graphite, H₂ molecules, O₂ molecules, N₂ molecules and Cl₂ molecules.", "Our list of phases has no other structure of this formula, so none was compared."], "caution": "Some of these results are doubtful; see the notes after them.", "structure": {"cell": {"a": 3.686, "b": 6.735, "c": 14.34, "alpha": 99.08, "beta": 96.95, "gamma": 97.33}, "sites": [["C", "2i", 0.0595, 0.4294, 0.2467], ["C", "2i", 0.0732, 0.3924, 0.8849], ["C", "2i", 0.0999, 0.5683, 0.8454], ["C", "2i", 0.1249, 0.7858, 0.1698], ["C", "2i", 0.2099, 0.2601, 0.4576], ["C", "2i", 0.2606, 0.6103, 0.3012], ["C", "2i", 0.2938, 0.7885, 0.2617], ["C", "2i", 0.3903, 0.4617, 0.4547], ["C", "2i", 0.4263, 0.6095, 0.3977], ["H", "2i", 0.0289, 0.2911, 0.2766], ["H", "2i", 0.146, 0.9239, 0.1399], ["H", "2i", 0.2064, 0.3937, 0.9566], ["H", "2i", 0.2351, 0.0963, 0.5723], ["H", "2i", 0.4469, 0.9294, 0.3026], ["O", "2i", 0.012, 0.866, 0.6012], ["N", "2i", 0.3391, 0.2256, 0.5486], ["Cl", "2i", 0.3429, 0.7927, 0.9142]], "relaxed_in": "r²SCAN+rVV10", "before_relaxation": {"source": "a measured one from the Crystallography Open Database", "space_group": "P-1", "cell": {"a": 3.785, "b": 6.845, "c": 14.479, "alpha": 98.39, "beta": 97.42, "gamma": 99.09}, "sites": [["C", "2i", 0.0557, 0.4284, 0.2481], ["C", "2i", 0.0793, 0.3944, 0.8824], ["C", "2i", 0.1029, 0.5673, 0.8428], ["C", "2i", 0.1168, 0.7827, 0.1733], ["C", "2i", 0.206, 0.261, 0.4586], ["C", "2i", 0.254, 0.6077, 0.3027], ["C", "2i", 0.2851, 0.7855, 0.2646], ["C", "2i", 0.3886, 0.4629, 0.4553], ["C", "2i", 0.4214, 0.607, 0.3986], ["H", "2i", 0.032, 0.308, 0.273], ["H", "2i", 0.128, 0.904, 0.148], ["H", "2i", 0.194, 0.397, 0.945], ["H", "2i", 0.27, 0.108, 0.571], ["H", "2i", 0.419, 0.907, 0.302], ["O", "2i", 0.0155, 0.8628, 0.5991], ["N", "2i", 0.3371, 0.2279, 0.549], ["Cl", "2i", 0.3468, 0.7898, 0.9114]]}}, "values": {"formation_energy_eV_per_atom": -0.128, "energy_above_hull_meV_per_atom": 276, "cohesive_energy_eV_per_atom": 5.42, "band_gap_eV": 1.26, "gap_is_direct": false, "least_direct_gap_eV": 1.31, "density_g_per_cm3": 1.72, "volume_Å3_per_atom": 10.15, "magnetic_order": "none", "covalent_groups_of_non_metals_per_formula_unit": {"C18H10Cl2N2O2": 1}, "dimensions_of_bonding": 0, "is_polar": false, "nearest_neighbours_Å": {"H–N": 1.03, "C–H": 1.08, "C–O": 1.24, "C–C": 1.38, "C–N": 1.38, "C–Cl": 1.74}, "neighbours": {"C1, C2, C4 and C7": "1 H at 1.08 Å and 2 C at 1.38 to 1.41 Å (C–C–C 119 to 121°)", "C3": "2 C at 1.38 and 1.39 Å (122° apart) and 1 Cl at 1.74 Å", "C5": "1 O at 1.24 Å, 1 N at 1.40 Å and 1 C at 1.44 Å", "C6 and C8": "3 C at 1.39 to 1.44 Å", "C9": "1 N at 1.38 Å and 2 C at 1.39 and 1.44 Å", "H1, H2, H3 and H5": "1 C at 1.08 Å", "H4": "1 N at 1.03 Å, facing 1 O at 1.79 Å (N–H···O 173°)", "O": "1 C at 1.24 Å", "N": "1 H at 1.03 Å and 2 C at 1.38 and 1.40 Å (C–N–C 112°)", "Cl": "1 C at 1.74 Å"}, "lowest_mixture_of_other_formulas": [{"formula": "C", "share_of_atoms": 0.515}, {"formula": "NH4Cl", "space_group": "P-43m", "share_of_atoms": 0.353, "formation_energy_eV_per_atom": -0.706, "structure_is_from": "the Materials Project"}, {"formula": "H2O", "space_group": "R-3", "share_of_atoms": 0.088, "formation_energy_eV_per_atom": -1.067, "structure_is_from": "the Materials Project"}, {"formula": "CO2", "space_group": "Pa-3", "share_of_atoms": 0.044, "formation_energy_eV_per_atom": -1.384, "structure_is_from": "the Materials Project"}], "energy_above_that_mixture_meV_per_atom": 276}, "measured": ["Measured at an unlisted temperature: a = 3.785 Å, b = 6.845 Å, c = 14.479 Å, α = 98.39°, β = 97.42° and γ = 99.09° (Mizuguchi et al., Acta Crystallographica B, 1993; COD 2101072). The relaxed volume is 4.7% smaller. In the measured cell, the relaxed fractional coordinates put every atom but H within 0.07 Å of its measured place, and every H within 0.21 Å. A measured place of H is often rough, above all where it was found with X-rays, which hardly see H and put it too near the atom that it is bonded to.", "Measured: volume 10.65 Å³/atom (diffraction)."], "notes_on_the_results": {"notes": ["The strongest bonds, judged by their lengths, form separate C₁₈H₁₀O₂N₂Cl₂ groups, and the shortest contact between those is H–O at 1.79 Å. Between atoms other than H it is O–N at 2.82 Å.", "No moments survive from a start with parallel spins.", "The band gap is indirect, from the zone-boundary point k = (0.5, 0, 0) to the zone-boundary point k = (0, 0, 0.5). The least direct gap lies at the zone-boundary point k = (0.5, 0, 0). Here k is in the reciprocal axes of the conventional cell.", "In our tests on crystals of molecules, so narrow a gap in r²SCAN+rVV10 was typically 25 to 40% narrower than HSE06's, which may itself be too narrow."]}, "run_times": {"relaxation_and_ground_state": ["The learned potential PET-MAD, first guess at the structure, which DFT may not use (34 atoms): 3.8 min on 4 vCPUs (AMD EPYC).", "r²SCAN+rVV10 single point (34 atoms, 30 k-points, spin-polarised): 10 s on 16 vCPUs (AMD EPYC).", "r²SCAN+rVV10 relaxation, 3 runs (34 atoms): from 8 s (30 k-points, 2 steps) to 23 s (30 k-points, 14 steps) on 16 vCPUs (AMD EPYC), summing to 45 s.", "r²SCAN+rVV10 single point with band energies, 2 runs (34 atoms, 30 k-points): 11 s (bands at 52 k-points) and 12 s (bands at 106 k-points) on 16 vCPUs (AMD EPYC).", "Together these used 36 vCPU-minutes."]}}